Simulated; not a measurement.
{"formula": "Tl2(IO3)3", "space_group": "P-1", "property": "refractive index and optical absorption", "method": {"name": "r²SCAN by independent particles, moved to HSE06's gap, without excitons, local fields, phonons or spin–orbit coupling", "program": "dft", "known_error": "In our tests on 54 crystals with direct gaps over 1.2 eV, it missed the refractive index measured below the gap by 3% on average, while Abbe numbers were about a quarter too high, and absorption near the edge was often only half the measured."}, "notes": ["Local fields, which are strong in a molecule or a molecular ion, would lower the index most along its bonds, and can halve the birefringence. If p, d or f levels of Tl and I form a band edge, spin–orbit coupling mixes them, which can brighten a weak or forbidden transition, though not one that parity forbids, and can shrink the spread between polarisations.", "The onsets share the error of HSE06's gap. In our tests on 150 semiconductors to which it gave 1 to 4 eV, HSE06 missed the measured gap by 0.3 eV on average, and was up to about 1 eV too narrow in ionic ones.", "In our tests on five halides of Tl or Pb, HSE06's gap with the coupling was 0.4 to 1.0 eV narrower than the measured one.", "Coordinates of k are in the reciprocal axes of the conventional cell.", "The remaining notes are on the crystal's structure and ground state.", "The gap in r²SCAN is typically 20 to 30% too narrow, by our tests."], "values": {"refractive_index_at_long_wavelengths": 2.09, "electronic_permittivity": 4.38, "refractive_index_at_589_nm": 2.18, "refractive_index_at_589_nm_by_polarisation": {"at 51° from b": 2.08, "at 33° from a": 2.21, "nearly perpendicular to the ab plane": 2.24}, "birefringence_at_long_wavelengths": 0.142, "birefringence_at_589_nm": 0.167, "abbe_number": 17, "onset_of_direct_absorption_at_1_per_μm_eV": 3.2, "onset_above_band_gap_eV": 0.24, "onset_of_direct_absorption_at_10_per_μm_eV": 4.04, "direct_absorption_at_589_nm_per_μm": 0, "efficiency_of_an_ideal_solar_cell_0.5_μm_thick_by_direct_absorption_percent": 2.6}, "structure": {"cell": {"a": 7.129, "b": 7.147, "c": 10.664, "alpha": 87.61, "beta": 72.51, "gamma": 72.22}, "sites": [["Tl", "1a", 0, 0, 0], ["Tl", "1e", 0.5, 0.5, 0], ["Tl", "2i", 0.1652, 0.0381, 0.5979], ["I", "2i", 0.034, 0.5246, 0.8108], ["I", "2i", 0.4129, 0.4474, 0.3686], ["I", "2i", 0.4463, 0.9645, 0.1926], ["O", "2i", 0.0426, 0.5487, 0.3213], ["O", "2i", 0.081, 0.2112, 0.1817], ["O", "2i", 0.1577, 0.5466, 0.0491], ["O", "2i", 0.2859, 0.1461, 0.8118], ["O", "2i", 0.3219, 0.8375, 0.326], ["O", "2i", 0.3384, 0.5608, 0.61], ["O", "2i", 0.4145, 0.1987, 0.4112], ["O", "2i", 0.4335, 0.827, 0.0536], ["O", "2i", 0.4665, 0.6195, 0.8097]], "relaxed_in": "r²SCAN", "starting_structure": "a calculated one from the Materials Project"}, "ground_state": {"method": "r²SCAN", "program": "dft", "energy_above_hull_meV_per_atom": 0, "magnetic_order": "none"}, "notes_on_the_results": {"notes": ["Every transition is moved up by 0.70 eV, which makes the least direct gap 3.07 eV, as in HSE06. The band gap in HSE06 is 2.96 eV, and without phonons nothing is absorbed between the two.", "The transition across r²SCAN's least direct gap, at a point near k = (0.14, −0.12, 0.5), is forbidden or nearly so: its Kane energy 2|p|²/m is under 0.01 eV. The first transition at that point whose mean Kane energy is 1 eV or more lies 2.43 eV higher.", "Some polarisation reaches 1 per μm at 3.14 eV, and at 3.58 eV all of them do, a spread of 0.44 eV. The first polarisation lies at 31° from c and the last at 37° from b, 74° apart.", "Up to 10 eV, the mean ε₂, smoothed, has peaks of 0.96 at 3.6 eV and 5.6 at 5.9 eV.", "Sunlight (AM1.5G) offers 2.1 mA/cm² above the band gap of 2.96 eV, of which a film 500 nm thick on a mirror, with no reflection at its front, absorbs 1.1 by direct transitions. With only the radiative loss of a perfect absorber with that gap, a film's efficiency would be 2.6%."]}, "run_times": {"this_property": ["HSE06 single point with band energies (28 atoms, 24 k-points, bands at 7 k-points): 52 s on 32 vCPUs (AMD EPYC).", "r²SCAN single point with independent-particle optics, 2 runs (28 atoms, 40 k-points): 48 s (1 k-point for the optics, 43 empty bands) and 8.2 min (98 empty bands) on 16 vCPUs (AMD EPYC).", "Together these used 2.8 vCPU-hours."]}}